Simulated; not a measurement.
{"formula": "Pt3Bi2S2", "space_group": "C2/m", "property": "optical response and colour of a metal", "method": {"name": "r²SCAN", "program": "dft", "known_error": "In our tests on 21 metals, its reflectance near 633 nm missed the measured one by 4 percentage points in the median, but by 19 to 28 in copper, TiN and AuAl₂, and in an earlier test by 38 in VN."}, "notes": ["The spectrum is that of independent particles, without local fields or spin–orbit coupling. The free electrons' damping isn't calculated, but taken as 0.1 eV. The transitions between bands are smeared by 0.1 eV, and their lifetimes, which would smooth peaks and dips, are left out.", "A reflectance is a flat surface's at normal incidence, and the colour is that of its mirror reflection in daylight. They and ε are means over polarisations. The film is free-standing and has that mean ε, and the sunlight is AM1.5G. The sphere is far smaller than the wavelength, and a value for a range is a mean over photon energy.", "The lowest plasmon is taken as the first energy at which ε₁ rises through zero with an ε₂ under 2, or under 5 if that zero is sharp. The strongest peak of energy loss can lie far higher. Over 8 eV ε₁ often grazes zero, so the plasmon can be many eV wide, and another zero could have counted. Its energy hasn't been tested against measurement."], "structure": {"cell": {"a": 11.655, "b": 8.945, "c": 8.414, "beta": 134.89}, "sites": [["Pt", "4e", 0.25, 0.25, 0], ["Pt", "4g", 0, 0.2359, 0], ["Pt", "4i", 0.2057, 0, 0.6615], ["Bi", "4i", 0.0242, 0, 0.7926], ["Bi", "4i", 0.4943, 0, 0.2102], ["S", "8j", 0.218, 0.2596, 0.692]], "relaxed_in": "r²SCAN", "starting_structure": "a guess, made by putting other elements into another crystal's structure, and relaxing or resizing it with learned potentials"}, "values": {"unscreened_plasma_energy_of_free_electrons_eV": 3.23, "least_unscreened_plasma_energy_over_polarisations_eV": 2.47, "polarisation_of_plasmon_and_onset": "in the direction in which the crystal conducts best", "lowest_plasmon_eV": 13.82, "interband_onset_eV": null, "reflectance_percent": {"450 nm": 44, "550 nm": 49, "633 nm": 51, "650 nm": 51}, "permittivity_at_633_nm": {"ε1": 2.6, "ε2": 19}, "interband_ε2": {"0.5 eV": 33, "0.75 eV": 30, "1 eV": 24, "1.25 eV": 21, "1.5 eV": 23, "2 eV": 18, "3 eV": 13, "5 eV": 6.5}, "colour_CIELAB": {"L*": 75, "a*": 0, "b*": 5, "C*": 5}, "sunlight_absorbed_by_an_opaque_piece_percent": 49, "daylight_through_a_10_nm_film_percent": 28, "width_of_hyperbolic_range_eV": 0.0, "absorption_of_a_small_sphere_in_water_um2_per_um3": {"400 to 700 nm": 16, "700 to 1350 nm": 5.3}, "mean_interband_ε2_from_800_to_2500_nm": 26}, "ground_state": {"method": "r²SCAN", "program": "dft", "energy_above_hull_meV_per_atom": 68, "magnetic_order": "none"}, "notes_on_the_results": {"notes": ["The free electrons' plasma energy is 3.23 eV (3.8 at 12° from a, 3.3 along b and 2.5 at 33° from c). The plasmon is given for light polarised in the direction in which the crystal conducts best. That polarisation's ε₁ first rises through zero at 1.16 eV, but with an ε₂ of 25 that is too damped to count as a plasmon. The lowest zero that is sharp, or has little loss, is the plasmon at 13.82 eV.", "For light polarised in the direction in which the crystal conducts best, the ε₂ of the transitions between bands is already over 1 at 0.3 eV, the lowest energy that is looked at, so no onset is given. A clear window, in which it stays under 1 just above the plasmon, is looked for only where the plasmon lies under 5 eV.", "At 633 nm, by axis, ε is −0.77 + 18i along b, 0.03 + 20i at 15° from a and 8.5 + 18i at 30° from c. Depending on the polarisation, the reflectance runs from 47 to 54%, a contrast of 7 points.", "The absorption of a small sphere of it in water has no strong, clear peak between 0.5 and 5 eV, but rises to 58 μm² per μm³ by 5 eV. The sphere's plasmon needs ε₁ near −3.5 and a small ε₂.", "From 2.95 eV to 5.11 eV, ε₁ is negative for one polarisation and positive for another, and that is the widest of several such stretches. But to count as hyperbolic it has to be larger in size than ε₂ in both, and no such range is 0.05 eV wide. Within that stretch it comes nearest at 4.15 eV, where ε is −2.1 + 8.0i at 18° from a and 2.2 + 8.7i at 27° from c.", "The remaining notes are on the crystal's structure and ground state.", "Another structure of this formula, a measured one (COD 7128637) in space group I2_13, lies 18 meV per atom below the crystal.", "Spin–orbit coupling takes the ground state's density of states at the Fermi level from 0.23 to 0.30 per eV per atom."]}, "run_times": {"this_property": ["r²SCAN single point with independent-particle optics (14 atoms, 192 k-points, 48-point k-mesh for the optics, 215 bands, k·p interpolation between the k-points): 88 s on 16 vCPUs (Intel Xeon)."]}}